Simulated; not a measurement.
{"kind": "the pinning of a ferroelectric domain wall by a point defect", "material": "AlN", "phase": "wurtzite (P6₃mc), whose non-polar parent has flat hexagonal layers. That phase is assumed, and needn't be the stable one, nor switch in practice", "condition": "on its own relaxed lattice", "wall": "180° wall on (11-20), the armchair inversion boundary", "defect": "Y in place of Al paired with O in place of N, with a charge of +1", "site": "at (0.333, 0.667, 0) and (−0.333, 0.333, 0) of the non-polar parent's cell", "method": "Plane-wave PAW DFT at 0 K, with no applied field and no zero-point energy, in our DFT code, whose builds are named with the runs below. The main method is r²SCAN+rVV10, on whose forces the structures were relaxed. The periodic cell has 240 sites and two walls, and is 23 Å long. Its vectors are held at the clean cell's, midway through a step. The defect repeats every 9.9 Å along the wall, one to 107 Å², and every energy is for that area. A uniform background balances its charge, with no correction. Its images make a charged sheet, whose field can attract a wall that is more polarisable than a domain. One wall was put at 6 places, 1.6 Å apart. At each, the defect began on its own site, wherever the switching had carried that, and its diffusion wasn't searched. Deep in a domain the defect lies 7.8 Å or more from either wall. Each time DFT relaxed it, the learned potential PET-MAD then relaxed 11 shaken copies, and DFT tried the lowest other forms that it found, and those from the wall's other places, if any. A wall's stated distance leaves out any slide or lean of under a fifth of a step. At its lowest place, the host's moves and any empty site count from a clean cell whose wall lies only about there, which can shift them by 0.1 Å or more. A climbing elastic band joins each place to the next. It began on the clean wall's path, and on another too where PET-MAD found a lower one from other orders of the moving rows. The wall was held flat, so that all the rows of atoms in one plane reverse together, and PET-MAD proposed the band's steps. A wall that moves row by row meets lower barriers. The values in r²SCAN, PBEsol, LDA and HSE06 are single points on the main method's structures, stretched to each one's own lattice, which tend to agree better than separate relaxations would. Our DFT code's energies are on a shifted 2×2×1 k-mesh, at a cutoff of 540 eV (510 in HSE06). Its search for lower electronic states was on for each of those points, which were closed shells, without spin.", "numerical_checks": "For 55 cases in AlN, GaN and ZnO, a cell of 1.5 or 2 times the area, with longer columns, changed 54 bindings by 0.012 eV on average (7% of their mean size, and 0.15 eV at most, though some under 0.04 eV rose by half or more), and one by 0.22 eV, or 46% (GaN's N vacancy with a charge of +3, which took another form in the wider cell). But the barrier through the defect, less the clean wall's, fell in 46 of the 47 that have one, on average by about 100% of its mean size, and in nine enough to change its sign. For three defects in PbTiO₃, at 2.25 times the area, those two changes were 27% and 87%. For six at HfO₂'s Pbca wall, at twice the area, they were 7% and 104%, and for a charged vacancy the second changed sign. At another of HfO₂'s (010) walls three bindings fell by 8 to 38%, most for a charged vacancy that had held the wall partway through a step. So barriers, and such bindings, hold only for the cell that is named. Other walls of fluorites, and the niobates, hadn't been compared so. In 16 cases VASP's bindings on the same structures differed by 4% on average. Three times as many shaken copies changed none of 15 defects in AlN, HfO₂ and PbTiO₃ by over 1 meV, but shakes can miss a lower form altogether. Only fluorites can have had such starts, and the method says if they did. ", "series": ["The 180° wall on (11-20), the armchair inversion boundary, in AlN, on its own relaxed lattice, with a defect at (0.333, 0.667, 0) and (−0.333, 0.333, 0) of the non-polar parent's cell, in a supercell of 240 sites, changing the defect"], "lab_check": "No measured barrier or binding energy was found, nor any directly measured wall energy, so those are unchecked. The main method met five of six marks on walls' structure and gap, which were set beforehand. At GaN's (10-10) wall one domain's Ga layers lie 7.5 pm along c from the other's N layers, against a measured 8 ± 1 (7% less), and the wall expands by 4.7 pm, against 0 ± 4, which is the miss (1.7% of the planes' spacing; Labat et al., doi:10.1021/acsnano.5b03857). That plane is lower than (11-20), as is seen. The gap there is unchanged within 0.4%, where luminescence suggests a fall of 0.55% (arXiv:1607.04036). That met its mark only barely, so small changes of a gap shouldn't be trusted. In GaN with 31% Sc, the steps between facing columns are 2% larger for the metals, and 15% smaller for N, than those imaged in a film that its authors modelled at that share (arXiv:2312.08645).", "frame": "The wall lies in the xy plane, with the domain A above it and B below, and a step moves it upwards, so that B grows. From the non-polar parent, A's cations are shifted against its anions towards +x, and B's towards −x, and at a 90° wall both towards +z as well. A row is a line of atoms along x.", "meanings": "The binding energy is how far the lowest of the wall's places lies below the defect deep in the domain that it prefers. It's about zero or negative for a defect that repels the wall. The highest climb is the largest rise from any place to a later one as the wall passes, where steps beyond those calculated are taken to have the clean barrier.", "binding_energy_eV": {"r²SCAN+rVV10": 0.115, "r²SCAN": 0.103, "PBEsol": 0.14, "LDA": 0.145, "HSE06": 0.124}, "energy_deep_in_B_less_that_deep_in_A_eV": {"r²SCAN+rVV10": 0.0, "r²SCAN": 0.0, "PBEsol": 0.0, "LDA": 0.0, "HSE06": 0.0}, "clean_wall's_barrier_eV": {"r²SCAN+rVV10": 2.042, "r²SCAN": 2.048, "PBEsol": 1.873, "LDA": 1.946, "HSE06": 2.017}, "highest_climb_to_pass_the_defect_upwards_and_downwards_eV": {"r²SCAN+rVV10": [2.202, 2.157], "r²SCAN": [2.193, 2.151], "PBEsol": [2.058, 2.013], "LDA": [2.139, 2.091], "HSE06": [2.182, 2.141]}, "agreement": "The methods agree on the sign of the defect's binding energy to the wall, and span 29% of the largest value. The methods agree on the sign of the highest climb to pass the defect, in the harder direction, less the clean wall's barrier, and span 25% of the largest value.", "as_the_wall_passes": {"states": ["defect deep in A", "wall 3.1 Å below the pair's middle", "top of band 1", "wall 1.6 Å below the pair's middle", "top of band 2", "wall 0.0 Å below the pair's middle", "top of band 3", "wall 1.6 Å above the pair's middle", "top of band 4", "wall 3.1 Å above the pair's middle", "top of band 5", "wall 4.7 Å above the pair's middle", "defect deep in B"], "energies_eV": {"r²SCAN+rVV10": [0.0, -0.006, 2.032, -0.065, 1.884, -0.115, 1.602, -0.054, 2.048, 0.063, 2.088, -0.027, 0.0], "r²SCAN": [0.0, -0.006, 2.039, -0.065, 1.894, -0.103, 1.627, -0.043, 2.059, 0.062, 2.09, -0.028, 0.0], "PBEsol": [0.0, -0.002, 1.858, -0.076, 1.697, -0.14, 1.424, -0.085, 1.857, 0.051, 1.918, -0.021, 0.0], "LDA": [0.0, -0.003, 1.93, -0.073, 1.769, -0.145, 1.477, -0.088, 1.926, 0.055, 1.994, -0.021, 0.0], "HSE06": [0.0, -0.003, 2.0, -0.078, 1.834, -0.124, 1.579, -0.064, 2.018, 0.057, 2.058, -0.025, 0.0]}}, "in_r²SCAN+rVV10": {"clean_wall_energy_mJ_per_m2": 299, "single_domain": {"lattice_Å": {"a": 3.104, "c": 4.973}, "change_of_polarisation_as_the_wall_passes_by_Berry_phases_µC_per_cm2": 269.7}, "deep_in_A": {"Y in place of Al": {"distances_to_the_nearest_counter_ions_Å": [2.13, 2.14, 2.19, 2.2, 2.86], "Bader_charge": 2.0}, "O in place of N": {"distances_to_the_nearest_counter_ions_Å": [1.89, 1.89, 1.92, 2.2, 3.32], "Bader_charge": -1.72}, "from_the_first_part_to_the_second_Å": [-0.63, -1.05, -1.82], "furthest_move_of_a_host_atom": "N, by 0.25 Å"}, "deep_in_B": {"Y in place of Al": {"distances_to_the_nearest_counter_ions_Å": [2.13, 2.14, 2.19, 2.2, 2.86], "Bader_charge": 2.0}, "O in place of N": {"distances_to_the_nearest_counter_ions_Å": [1.89, 1.89, 1.92, 2.2, 3.32], "Bader_charge": -1.73}, "from_the_first_part_to_the_second_Å": [0.64, -1.05, -1.82], "furthest_move_of_a_host_atom": "N, by 0.26 Å"}, "at_the_lowest_of_the_wall's_places": {"Y in place of Al": {"distances_to_the_nearest_counter_ions_Å": [2.11, 2.13, 2.2, 2.28, 2.64], "Bader_charge": 2.0}, "O in place of N": {"distances_to_the_nearest_counter_ions_Å": [1.85, 1.87, 1.96, 2.2, 3.22], "Bader_charge": -1.73}, "from_the_first_part_to_the_second_Å": [0.33, -1.06, -1.89], "furthest_move_of_a_host_atom": "N, by 0.29 Å"}}, "from_the_last_filled_level_to_the_first_empty_one_on_the_k-mesh_deep_in_A_deep_in_B_and_at_the_lowest_place_eV": {"about": "The charged sheet bends the bands across this cell, which can narrow these by 1 eV or more, and in a squat cell its images can widen them. So they're neither the crystal's gap nor a lone defect's level.", "r²SCAN+rVV10": [4.95, 4.95, 4.47], "HSE06": [5.78, 5.78, 5.3], "with_the_walls_and_no_defect": {"r²SCAN+rVV10": 5.43, "HSE06": 6.19}}, "structure_in_r²SCAN+rVV10": {"about": "The atoms within 3.9 Å of the first-named part of the defect at the lowest of the wall's places, in Å from it.", "atoms": ["Y 0.000 0.000 0.000", "N -0.357 2.077 0.095", "N -0.370 -0.986 1.849", "O 0.327 -1.059 -1.895", "N 2.277 0.001 0.001", "N -2.636 0.041 0.068", "Al 2.263 -0.909 -1.612", "Al -2.237 -0.902 1.715", "Al -2.258 1.921 0.083", "Al 0.319 -2.696 1.683", "Al -0.347 -2.760 -1.652", "Al 0.316 2.792 1.642", "Al 0.306 0.027 3.245", "Al -0.411 2.819 -1.585", "Al -0.368 0.025 -3.244", "Al 2.805 1.794 0.071", "Al 2.806 -0.871 1.595", "Al -2.874 -0.894 -1.589", "N -0.241 -3.505 0.060", "N 0.217 1.790 -3.059", "N -0.281 1.828 3.161", "N -2.236 -2.634 -1.583", "N 2.209 -2.658 1.611", "N -2.236 0.021 -3.093", "N 2.206 0.026 3.150", "N 2.210 2.716 1.598"]}, "run_times": ["r²SCAN+rVV10 relaxation of the unit cell in our DFT code, with starts or steps proposed by the learned potential PET-MAD, and its Berry phases (4 atoms): 26 s on 8 vCPUs (AMD EPYC).", "r²SCAN+rVV10 relaxations and elastic bands of a clean wall in our DFT code, with starts or steps proposed by the learned potential PET-MAD (60 atoms): 322 s on 8 vCPUs (AMD EPYC).", "r²SCAN+rVV10 single points in our DFT code, with a search for lower electronic states (60 atoms): 61 s on 8 vCPUs (AMD EPYC).", "r²SCAN+rVV10 relaxations and elastic bands of the clean wall in the defect's cell, in our DFT code, with starts or steps proposed by the learned potential PET-MAD (240 atoms): 3,493 s on 16 vCPUs (AMD EPYC).", "r²SCAN+rVV10 relaxations of the defect with the wall at one place, in our DFT code, with starts or steps proposed by the learned potential PET-MAD, 8 runs (240 atoms): 171 to 573 s each on 16 vCPUs (AMD EPYC, Intel Xeon).", "r²SCAN+rVV10 relaxations in our DFT code, where the defect's forms at the wall's places differed, from each other's (240 atoms): 235 s on 16 vCPUs (Intel Xeon).", "r²SCAN+rVV10 elastic bands of one step of the wall, in our DFT code, with starts or steps proposed by the learned potential PET-MAD, 5 runs (240 atoms): 1,321 to 2,042 s each on 16 vCPUs (AMD EPYC, Intel Xeon).", "r²SCAN+rVV10 single points in our DFT code, with a search for lower electronic states, 2 runs (240 atoms): 378 to 1,647 s each on 16 vCPUs (AMD EPYC).", "r²SCAN relaxation of the unit cell in our DFT code, with starts or steps proposed by the learned potential PET-MAD, and its Berry phases (4 atoms): 22 s on 8 vCPUs (AMD EPYC).", "r²SCAN single points in our DFT code, with a search for lower electronic states, 2 runs (240 atoms): 807 to 1,005 s each on 16 vCPUs (AMD EPYC, Intel Xeon).", "PBEsol relaxation of the unit cell in our DFT code, with starts or steps proposed by the learned potential PET-MAD, and its Berry phases (4 atoms): 20 s on 8 vCPUs (AMD EPYC).", "PBEsol single points in our DFT code, with a search for lower electronic states, 2 runs (240 atoms): 165 to 363 s each on 16 vCPUs (AMD EPYC).", "LDA relaxation of the unit cell in our DFT code, with starts or steps proposed by the learned potential PET-MAD, and its Berry phases (4 atoms): 17 s on 8 vCPUs (AMD EPYC).", "LDA single points in our DFT code, with a search for lower electronic states, 2 runs (240 atoms): 189 to 1,811 s each on 16 vCPUs (AMD EPYC, Intel Xeon).", "HSE06 relaxation of the unit cell in our DFT code, with starts or steps proposed by the learned potential PET-MAD (4 atoms): 19 s on 8 vCPUs (AMD EPYC).", "HSE06 single points in our DFT code, with a search for lower electronic states (240 atoms): 85 s on one H200.", "HSE06 single points in our DFT code, with a search for lower electronic states (240 atoms): 173 s on one H100."]}